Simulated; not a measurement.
{"formula": "Mg2HfZr2", "space_group": "I4/mmm", "property": "electric field gradients and quadrupole couplings", "method": {"name": "r²SCAN", "program": "dft", "known_error": "In our tests on 74 crystals, 83 quadrupole couplings of various elements lay typically 10% from the measured ones, and within 25% four times in five, though small ones can be far off."}, "notes": ["The gradients are for atoms at rest. Vzz is the tensor's principal value of largest size. A coupling is the size of eQVzz/h, for the isotope's tabulated quadrupole moment Q (Stone, IAEA, INDC(NDS)-0833, 2021).", "Spin–orbit coupling is left out, which can move the gradients at and beside Hf. In our tests it moved some heavy elements' by next to nothing, and Bi's in Bi₂Se₃ by over half."], "caution": "Some of these results are doubtful; see the notes after them.", "values": {"sites": {"Mg": {"Vzz_1e21_V_per_m2": -0.25, "asymmetry": 0.0, "Vzz_axis": "along c", "isotope": "25Mg", "quadrupole_coupling_size_MHz": 1.18, "highest_NQR_line_MHz": 0.355}, "Hf": {"Vzz_1e21_V_per_m2": null}, "Zr": {"Vzz_1e21_V_per_m2": 1.55, "asymmetry": 0.0, "isotope": "91Zr", "quadrupole_coupling_size_MHz": 6.61, "highest_NQR_line_MHz": 1.98}}}, "structure": {"cell": {"a": 3.174, "c": 22.532}, "sites": [["Mg", "4e", 0, 0, 0.2014], ["Hf", "2a", 0, 0, 0], ["Zr", "4e", 0, 0, 0.402]], "relaxed_in": "r²SCAN", "starting_structure": "a calculated one from the Alexandria database"}, "ground_state": {"method": "r²SCAN", "program": "dft", "energy_above_hull_meV_per_atom": 0, "magnetic_order": "none"}, "notes_on_the_results": {"notes": ["In 10²¹ V/m², Vzz comes out as +0.14 (asymmetry 0.00) at Hf. That isn't given as a value, since it changes much with the k-points.", "At Mg, a coarser mesh of k-points changes the gradient by 5%.", "At Zr, a coarser mesh of k-points may change the gradient by up to a quarter, or by 0.04 × 10²¹ V/m² where it is small."]}, "run_times": {"this_property": ["r²SCAN single point with electric field gradients (5 atoms, 3,888 k-points): 12 s on 16 vCPUs (AMD EPYC).", "r²SCAN single point with electric field gradients (5 atoms, 1,600 k-points): 16 s on 4 vCPUs (AMD EPYC).", "Together these used 4.3 vCPU-minutes."]}}